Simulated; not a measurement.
{"formula": "GdCCl", "space_group": "C2/m", "property": "relaxed structure and formation energy", "method": {"name": "r²SCAN+rVV10", "program": "dft", "known_error": "On layered crystals in our tests, it missed measured formation enthalpies by 0.08 eV per atom and volumes by 1.9% on average. Its competing phases and elements may have used any of our builds. Put on one zero, their energies agreed within 0.13 meV per atom in nine of ten, but about one magnetic run in fifty ended in another state."}, "notes": ["A learned potential took the relaxation's first steps, and DFT finished it. No distortion of lower symmetry was looked for, except any that an order of spins or orbitals brings, so the crystal may be unstable against one.", "The hull is built from a list of measured and predicted phases of these elements, in the same method. Most of those were relaxed by a learned potential and then loosely by DFT, which in a few left the potential's cell as it was.", "The states at the Fermi level are averaged over about 0.1 eV.", "Our list of phases has no other structure of this formula, so none was compared.", "Without a U, r²SCAN+rVV10 can turn an insulating oxide or halide with moments into a metal."], "caution": "Some of these results are doubtful; see the notes after them.", "values": {"formation_energy_eV_per_atom": -1.501, "energy_above_hull_meV_per_atom": 0, "cohesive_energy_eV_per_atom": 5.94, "band_gap_eV": 0.0, "states_at_fermi_level_per_eV_per_atom": 0.25, "unenhanced_sommerfeld_coefficient_mJ_per_K2_per_mol_of_atoms": 0.6, "density_g_per_cm3": 5.58, "volume_Å3_per_atom": 20.32, "magnetic_order": "antiferromagnetic", "kind_of_order_is_decided_in_this_method": true, "net_moment_μB_per_formula_unit": 0.0, "dimensions_of_bonding": 2, "is_polar": false, "nearest_neighbours_Å": {"C–C": 1.33, "Gd–C": 2.34, "Gd–Cl": 2.76}, "neighbours": {"Gd": "5 C (1 at 2.34, 2 at 2.61 and 2 at 2.69 Å) and 3 Cl (2 at 2.76 and 1 at 2.92 Å)", "C": "1 C at 1.33 Å and 5 Gd (1 at 2.34, 2 at 2.61 and 2 at 2.69 Å)", "Cl": "3 Gd (2 at 2.76 and 1 at 2.92 Å)"}, "shortest_distances_of_other_pairs_Å": {"Gd–Gd": 3.47}, "lowest_mixture_of_other_formulas": [{"formula": "Gd3C3Cl2", "space_group": "P2_1/c", "share_of_atoms": 0.602, "formation_energy_eV_per_atom": -1.267, "structure_is_by_analogy": true}, {"formula": "Gd10C4Cl17", "space_group": "P-1", "share_of_atoms": 0.333, "formation_energy_eV_per_atom": -2.179, "structure_is_from": "OQMD"}, {"formula": "C", "share_of_atoms": 0.065}], "energy_above_that_mixture_meV_per_atom": -12}, "structure": {"cell": {"a": 6.911, "b": 3.786, "c": 9.358, "beta": 95.22}, "sites": [["Gd", "4i", 0.1439, 0, 0.1616], ["C", "4i", 0.4265, 0, 0.041], ["Cl", "4i", 0.1772, 0, 0.6563]], "relaxed_in": "r²SCAN+rVV10", "before_relaxation": {"source": "a calculated one from the Open Quantum Materials Database", "space_group": "C2/m", "cell": {"a": 6.986, "b": 3.791, "c": 10.06, "beta": 95.96}, "sites": [["Gd", "4i", 0.1472, 0, 0.1492], ["C", "4i", 0.4266, 0, 0.0376], ["Cl", "4i", 0.1733, 0, 0.6804]]}}, "notes_on_the_results": {"notes": ["Through its 5 C and 3 Cl, Gd shares faces with 3 Gd, and edges with 8 Gd.", "The strongest bonds, judged by their lengths, form layers, and the shortest contact between those is Cl–Cl at 3.64 Å.", "The formation energy is relative to ferromagnetic hcp Gd, graphite and Cl₂ molecules.", "It has no gap, as the valence and conduction bands overlap, by at least 0.51 eV.", "r²SCAN+rVV10 can choose the wrong magnetic order in a metal."]}, "run_times": {"relaxation_and_ground_state": ["The learned potential PET-OMat, first guess at the structure, which DFT may not use (6 atoms): 16 s on 4 vCPUs (Intel Xeon).", "r²SCAN+rVV10 single point, 3 runs (6 atoms, spin-polarised): from 18 s (72 k-points) to 34 s (243 k-points, light settings) on 4 vCPUs (Intel Xeon), summing to 73 s.", "r²SCAN+rVV10 single point, 19 runs (spin-polarised, light settings): from 4 s (6 atoms, 300 k-points) to 26 s (12 atoms, 144 k-points) on 16 vCPUs, summing to 3.7 min.", "r²SCAN+rVV10 relaxation, 7 runs (spin-polarised): from 6 s (12 atoms, 160 k-points, 2 steps) to 53 s (12 atoms, 160 k-points, 7 steps) on 16 vCPUs, summing to 3.3 min.", "r²SCAN+rVV10 single point with band energies, 3 runs (12 atoms, 392 k-points, spin-polarised): from 10 s (bands at 15 k-points) to 47 s (bands at 254 k-points) on 16 vCPUs, summing to 91 s.", "Together these used 2.4 vCPU-hours."]}}